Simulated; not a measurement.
{"formula": "LaAcO2Se", "space_group": "I4mm", "property": "relaxed structure and formation energy", "method": {"name": "r²SCAN", "program": "dft", "known_error": "On oxides and halides in our tests, it missed measured formation enthalpies by 0.07 eV per atom and volumes by 1% on average."}, "notes": ["A learned potential took the relaxation's first steps, and DFT finished it. No distortion of lower symmetry was looked for, except any that an order of spins or orbitals brings, so the crystal may be unstable against one.", "The values with spin–orbit coupling rest on a further run, with no atom moved. All the others leave it out.", "The hull is built from a list of measured and predicted phases of these elements, in the same method. Most of those were relaxed by a learned potential and then loosely by DFT, which in a few left the potential's cell as it was.", "The formation energy is relative to double hcp La, fcc Ac, O₂ molecules and trigonal Se.", "Our list of phases has no other structure of this formula, so none was compared.", "Actinium has no stable isotope, so this crystal is radioactive.", "The gap in r²SCAN is typically 20 to 30% too narrow, by our tests.", "With spin–orbit coupling a gap in r²SCAN is usually too narrow, so it needn't be nearer the real one than the gap without."], "values": {"formation_energy_eV_per_atom": -3.373, "energy_above_hull_meV_per_atom": 7, "cohesive_energy_eV_per_atom": 6.51, "band_gap_eV": 3.03, "gap_is_direct": false, "least_direct_gap_eV": 3.16, "density_g_per_cm3": 7.28, "volume_Å3_per_atom": 21.75, "magnetic_order": "none", "formation_energy_with_spin_orbit_eV_per_atom": -3.372, "band_gap_with_spin_orbit_eV": 2.87, "least_direct_gap_with_spin_orbit_eV": 2.98, "dimensions_of_bonding": 3, "is_polar": true, "nearest_neighbours_Å": {"La–O": 2.37, "Ac–O": 2.45, "Ac–Se": 3.49}, "neighbours": {"La": "4 O at 2.37 Å, 4 Se at 3.51 Å and 5 Ac (4 at 3.86 and 1 at 3.96 Å) [LaO₄Se₄ square antiprism]", "Ac": "4 O at 2.45 Å, 4 Se at 3.49 Å and 5 La (4 at 3.86 and 1 at 3.96 Å) [AcO₄Se₄ square antiprism]", "O": "2 La at 2.37 Å and 2 Ac at 2.45 Å", "Se": "4 Ac at 3.49 Å and 4 La at 3.51 Å"}, "lowest_mixture_of_other_formulas": [{"formula": "Ac2O2Se", "space_group": "I4/mmm", "share_of_atoms": 0.5, "formation_energy_eV_per_atom": -3.364, "structure_is_from": "our own calculations"}, {"formula": "La2O2Se", "space_group": "P-3m1", "share_of_atoms": 0.5, "formation_energy_eV_per_atom": -3.395, "structure_is_from": "the Materials Project"}], "energy_above_that_mixture_meV_per_atom": 7}, "structure": {"cell": {"a": 4.087, "c": 13.022}, "sites": [["La", "2a", 0, 0, 0], ["Ac", "2a", 0, 0, 0.3038], ["O", "4b", 0, 0.5, 0.4077], ["Se", "2a", 0, 0, 0.6531]], "relaxed_in": "r²SCAN", "before_relaxation": {"source": "a calculated one from the Alexandria database", "space_group": "I4mm", "cell": {"a": 4.097, "c": 13.072}, "sites": [["La", "2a", 0, 0, 0], ["Ac", "2a", 0, 0, 0.3044], ["O", "4b", 0, 0.5, 0.4084], ["Se", "2a", 0, 0, 0.6546]]}}, "notes_on_the_results": {"notes": ["Through its 4 O and 4 Se, La shares faces with 4 La and 1 Ac, edges with 8 Ac, and corners with 4 La and 4 Ac. Through its 4 O and 4 Se, Ac shares faces with 1 La and 4 Ac, edges with 8 La, and corners with 4 La and 4 Ac.", "No moments survive from a start with parallel spins.", "The band gap is indirect, from Γ to the zone-boundary point k = (0, 0, 1). The least direct gap lies at the zone-boundary point k = (0, 0, 1). Here k is in the reciprocal axes of the conventional cell."]}, "run_times": {"relaxation_and_ground_state": ["The learned potential PET-MAD, first guess at the structure, which DFT may not use (5 atoms): 17 s on 4 vCPUs (AMD EPYC).", "r²SCAN single point, 3 runs (5 atoms): from 9 s (75 k-points) to 24 s (100 k-points, spin-polarised) on 4 vCPUs (Intel Xeon), summing to 48 s.", "r²SCAN relaxation (5 atoms, 100 k-points, 7 steps): 54 s on 4 vCPUs (Intel Xeon).", "r²SCAN single point with band energies, 2 runs (5 atoms, 100 k-points): 11 s (bands at 6 k-points) and 15 s (bands at 60 k-points) on 4 vCPUs (Intel Xeon).", "r²SCAN+SOC single point with band energies (5 atoms, 75 k-points, bands at 7 k-points): 38 s on 4 vCPUs (Intel Xeon).", "r²SCAN+SOC single point with band energies (5 atoms, 75 k-points, with a search for the band edges over many further k-points): 29 s on 16 vCPUs (Intel Xeon).", "Together these used 20 vCPU-minutes."]}}